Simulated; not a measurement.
{"formula": "Ag2TcF8", "space_group": "C2/m", "property": "band gap", "method": {"name": "HSE06, without phonons or spin–orbit coupling", "program": "dft", "known_error": "In our tests HSE06 and r²SCAN disagreed on which magnets are half-metals, as on Co₂MnSi and Co₂FeSi, and we have no test of one spin's gap against measurement."}, "notes": ["HSE06 exaggerates a metal's splitting of the spins, and can make a half-metal of one that really has no such gap, or no moments.", "The calculation keeps the crystal's symmetry, so it could miss a gap that needs orbitals or charges to order, or atoms to pair.", "Spin–orbit coupling, which is left out, can open a gap in a partly filled 4d or 5d shell.", "The remaining notes are on the crystal's structure and ground state.", "Without a U, r²SCAN+rVV10 can turn an insulating oxide or halide with moments into a metal.", "r²SCAN+rVV10 can give a metal moments that are too large, or that the real one lacks, and can choose the wrong order."], "structure": {"cell": {"a": 9.232, "b": 7.497, "c": 4.464, "beta": 98.26}, "sites": [["Ag", "4i", 0.3631, 0, 0.7198], ["Tc", "2a", 0, 0, 0], ["F", "4i", 0.1256, 0, 0.6938], ["F", "4i", 0.3998, 0, 0.2331], ["F", "8j", 0.122, 0.178, 0.1958]], "relaxed_in": "r²SCAN+rVV10", "starting_structure": "a calculated one from the Alexandria database"}, "values": {"band_gap_eV": 0.0, "gap_of_one_spin_eV": 3.97}, "ground_state": {"method": "r²SCAN+rVV10", "program": "dft", "energy_above_hull_meV_per_atom": 40, "band_gap_eV": 0.0, "magnetic_order": "ferrimagnetic"}, "notes_on_the_results": {"notes": ["It is a half-metal in HSE06: the minority spin has a gap of 3.97 eV, with the Fermi level about 1.6 eV above the gap's lower edge.", "In r²SCAN+rVV10 it is a half-metal too."]}, "run_times": {"this_property": ["HSE06 single point with band energies, 2 runs (11 atoms, 108 k-points, bands at 10 k-points, spin-polarised): 34 s to 1.9 min each on 16 vCPUs.", "PBEsol+U single point, 4 runs (11 atoms, 16 k-points, spin-polarised): 5 to 7 s each on 4 vCPUs, summing to 22 s.", "PBEsol+U search for the lowest filling of the orbitals (11 atoms, 16 k-points, spin-polarised, light settings): 17 s on 4 vCPUs (Intel Xeon).", "PBEsol+U single point (11 atoms, 16 k-points, spin-polarised): 5 s on 4 vCPUs (AMD EPYC).", "Together these used 42 vCPU-minutes."]}}